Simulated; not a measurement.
{"subject": "Segregation of Si in place of Sc to the coincidence interface of Al3Sc(111) with two sheets of graphene", "series": ["Guests in place of Sc at the coincidence interface of Al3Sc(111) with two sheets of graphene, in which the guest changes", "Si in place of Sc at the interfaces of Al3Sc (L12), in which the other material or the faces that meet changes"], "method": "Plane-wave PAW r²SCAN+rVV10, at a cutoff of 390 eV, with no spin–orbit coupling, zero-point energy or entropy. The periodic cell has 136 sites and one guest for every 0.87 nm² of the interface, 10.0 Å from its images. Its size is fixed, and its second interface, whose atoms are held, is 15.6 Å away across the Al3Sc. The learned potential PET-MAD proposed forms at the interface from 45 starts. r²SCAN+rVV10 relaxed 8 of those forms, mostly the likeliest to be lowest. The perfect crystal, in a cell of 108 sites, was searched likewise. Throughout, the perfect crystal included, the guest replaces one Sc atom. It may prefer another sort of site, which isn't compared here. A guest beside a vacancy wasn't tried, and a large one may lie lower there. Nor was it tried on the sites of the C or inside that, where it may lie lower. Relaxations ran to 0.015 eV/Å, looser than the program's default, on 4 k-points with a Gaussian smearing of 0.25 eV. Each energy is a single point on 28 k-points, at a smearing of 0.15 eV, with a search for lower electronic states, extrapolated to no smearing. In those the program solves a few k-points and interpolates to the rest, which isn't its default, and the search's trials take a coarser mesh. The other cells' meshes are about as dense. The other methods are such single points on r²SCAN+rVV10's lowest structures, scaled to their own volume of Al3Sc: rev-vdW-DF2 (390 eV, lengths × 1.0035) and RPBE+D4 (390 eV, lengths × 0.9961). Neighbours are an element's atoms up to 1.25 times as far as its nearest. A Bader charge is left out where the program warned that the basins are ill-defined. A segregation energy is a form's energy less that of the guest's lowest form in the perfect crystal, so a negative one means that the interface binds it. Whether the guest would dissolve or precipitate isn't tested.", "known_errors": "In our tests on 6 cases at interfaces, twice the area moved the lowest segregation energy by 0.04 eV on average (8% of the mean size, and at most 0.11 eV), and the change in the work of separation by 0.07 eV on average (8% of the mean size, and at most 0.18 eV). Harder searches on other potentials found a form over 0.05 eV lower, in the bulk or at the interface, in none of 20 random cases, and on the faces in 4 of 20. None of those tests had a compound wire or SiO2. ", "lab_check": "Too few measurements could be compared to pass or fail our segregation energies at interfaces. Against the only one, a loosely measured enthalpy at Al's interface with Al₂O₃, r²SCAN bound the guest too weakly, by 57% of the measured size.", "clean_interface": {"method": "r²SCAN+rVV10", "surface_cells_of_wire_and_partner": [3, 16], "angle_between_their_shortest_lattice_vectors_deg": 30.0, "wire_strain_percent": 0, "partner_principal_strains_percent": [1.8, 1.8], "wire_thickness_A": 15.6, "partner_thickness_A": 7.0, "wire_atoms_in_a_full_layer": 12, "wire_atoms_added_at_the_interface": 0, "wires_outer_layers": [{"atoms": 12, "spacing_from_the_partners_first_layer_A": 3.65}], "pairs_across_the_interface": {"Al-C": {"shortest_A": 3.61}, "Sc-C": {"shortest_A": 3.73}}, "work_of_separation_J_m2": 0.34, "work_of_parting_one_layer_within_the_wire_J_m2": 2.62, "found_by": "learned potentials' searches over translations and the number of the wire's formula units, with the lowest forms relaxed in r²SCAN+rVV10. The orientation and termination were chosen, and the interface was kept sharp."}, "in_the_perfect_crystal": [{"form": "in place of Sc", "r²SCAN+rVV10": {"site_without_the_guest": {"neighbours": "12 Al at a mean 2.89 Å", "Voronoi_volume_A3": 17.0}, "guest_to_neighbours_A": {"Al": [2.8, 2.81, 2.81, 2.81, 2.82, 2.82, 2.82, 2.83, 2.83, 2.83, 2.83, 2.83]}, "guest_Voronoi_volume_A3": 15.8, "largest_move_of_the_host_A": 0.07, "guest_Bader_charge_e": -1.08}}], "at_the_interface": [{"form": "off its site, 1.0 Å from the plane, with one Sc site (the roomiest) left empty 3.7 Å away", "such_places_per_nm2": 1.16, "r²SCAN+rVV10": {"site_without_the_guest": {"neighbours": "9 Al at a mean 2.88 Å", "Voronoi_volume_A3": 20.9}, "guest_off_that_site_A": 3.73, "guest_to_neighbours_A": {"Al": [2.34, 2.39, 2.39], "C": [3.04, 3.07, 3.4, 3.47, 3.55, 3.6, 3.76, 3.79], "Sc": [3.12, 3.12, 3.14]}, "guest_Voronoi_volume_A3": 19.2, "largest_move_of_the_host_A": 0.75, "segregation_energy_eV": -1.26}}, {"form": "in place of Sc, 1.9 Å from the plane", "such_places_per_nm2": 1.16, "r²SCAN+rVV10": {"site_without_the_guest": {"neighbours": "9 Al at a mean 2.88 Å and 10 C at a mean 4.28 Å", "Voronoi_volume_A3": 20.9}, "guest_off_that_site_A": 0.5, "guest_to_neighbours_A": {"Al": [2.58, 2.58, 2.72, 2.73, 2.87, 2.87, 3.17, 3.22]}, "guest_Voronoi_volume_A3": 20.6, "largest_move_of_the_host_A": 0.17, "guest_Bader_charge_e": -1.61, "segregation_energy_eV": -1.05}}, {"form": "in place of Sc, 1.9 Å from the plane", "such_places_per_nm2": 1.16, "r²SCAN+rVV10": {"site_without_the_guest": {"neighbours": "9 Al at a mean 2.88 Å and 10 C at a mean 4.28 Å", "Voronoi_volume_A3": 20.9}, "guest_off_that_site_A": 0.51, "guest_to_neighbours_A": {"Al": [2.57, 2.58, 2.72, 2.73, 2.86, 2.89, 3.18]}, "guest_Voronoi_volume_A3": 20.7, "largest_move_of_the_host_A": 0.17, "guest_Bader_charge_e": -1.63, "segregation_energy_eV": -1.04}}, {"form": "in place of Sc, 4.3 Å from the plane (the tightest site)", "such_places_per_nm2": 3.47, "r²SCAN+rVV10": {"site_without_the_guest": {"neighbours": "12 Al at a mean 2.92 Å", "Voronoi_volume_A3": 17.5}, "guest_to_neighbours_A": {"Al": [2.77, 2.78, 2.78, 2.8, 2.8, 2.81, 2.85, 2.86, 2.89, 2.93, 2.96, 2.99]}, "guest_Voronoi_volume_A3": 16.3, "largest_move_of_the_host_A": 0.1, "guest_Bader_charge_e": -1.23, "segregation_energy_eV": -0.5}}], "lowest_form": {"segregation_energy_eV": {"r²SCAN+rVV10": -1.26, "rev-vdW-DF2": -0.98, "RPBE+D4": -0.41}, "agreement": "The methods agree on the sign. In r²SCAN+rVV10, rev-vdW-DF2 and RPBE+D4 the interface binds the guest. They span 0.85 eV, or 67% of the largest."}, "cohesion": {"method": "The cell is parted between its two materials by 13 Å of vacuum, with a dipole correction, and relaxed. The change in the work of separation is the guest's energy on the faces less that in its lowest form at the interface (Rice and Wang's measure), so a positive one strengthens it and a negative one embrittles it. This is ideal brittle parting, with no plasticity, and it matters only as far as the guest gathers there. r²SCAN+rVV10 relaxed 3 of the potential's forms on the faces. The two materials stay joined at the cell's second interface.", "lab_check": "This sort missed its lab check, of the sign of a guest's effect on adhesion. With the guest in the lowest form that counted on either face, r²SCAN (in some cases r²SCAN+rVV10) had the right sign in 12 of 13 cases where it lowers a measured adhesion, and in 6 of 11 where it raises one (3 of 11 before we found values on oxides' faces unsound, and stopped counting them). With the guest kept on the wire's face those were 9 of 13 and 9 of 11. Most of the measurements are loose, and a bare face can be far more reactive than a real one.", "with_the_guest_on_the_face_of_the_wire": {"form": "1.1 Å beyond the outermost plane of the face of Al3Sc, with one Sc site left empty 3.8 Å away", "r²SCAN+rVV10": {"site_without_the_guest": {"neighbours": "9 Al at a mean 2.87 Å"}, "guest_off_that_site_A": 3.8, "guest_to_neighbours_A": {"Al": [2.38, 2.43, 2.44], "Sc": [3.25, 3.26, 3.41]}, "largest_move_of_the_host_A": 0.63, "change_in_work_function_eV": 0.04, "segregation_energy_eV": -1.56}, "change_in_work_of_separation_eV_per_guest": {"r²SCAN+rVV10": -0.3, "rev-vdW-DF2": -0.3, "RPBE+D4": -0.25}, "at_this_coverage": {"r²SCAN+rVV10": {"J_m2": -0.06, "percent_of_the_clean_work": -16.3}}, "agreement": "The methods agree on the sign. In r²SCAN+rVV10, rev-vdW-DF2 and RPBE+D4 it lowers the work of this parting, which may not be the easiest. They span 0.05 eV, or 17% of the largest."}, "with_the_guest_on_the_face_of_the_other_material": "No form there counted, so there's no value, though that parting may be the easier one."}, "structure": {"about": "The lowest form at the interface, relaxed in r²SCAN+rVV10, in Å, from the guest outwards. The interface is normal to z.", "cell": [[8.655, 4.997, 0.0], [-8.655, 4.997, 0.0], [0.0, 0.0, 22.606]], "atoms": "Si 0.00 0.00 0.00; Al 1.83 1.06 -1.00; Al -0.40 -2.17 -0.91; Al -2.08 0.74 -0.90; C 0.52 -0.45 2.96; C -0.20 0.80 2.96; Sc 2.48 -1.68 -0.87; Sc -0.22 2.99 -0.87; Sc -0.21 -0.12 -3.13; C -0.20 -1.70 2.94; C -1.65 0.80 2.94; C 1.96 -0.45 2.92; C 0.52 2.05 2.92; C -1.65 -1.70 2.92; C -2.37 -0.45 2.92; C 2.68 0.80 2.90; C 1.96 2.05 2.90; C 0.52 -2.95 2.91; Al 2.69 -0.14 -3.29; Al 1.23 2.40 -3.29; C -2.37 2.05 2.91; C 2.68 -1.70 2.88; Al -1.71 2.33 -3.22; Al 1.16 -2.65 -3.22; C -0.20 3.30 2.89; Al 4.34 0.74 -0.92; Al -3.18 -0.19 -3.18; Al -1.75 -2.66 -3.18; C 1.96 -2.95 2.89; C -1.65 3.30 2.89; C -2.37 -2.95 2.90; C -3.81 -0.45 2.90; Al -4.70 0.83 -0.85; C 4.13 0.80 2.88; C -0.20 -4.19 2.89; C 2.68 3.30 2.88; C -3.81 2.05 2.89; C 4.13 -1.70 2.88; C 0.52 4.55 2.88; C -4.53 0.80 2.89; C -4.53 -1.70 2.89; C 4.85 -0.45 2.88; Al 4.10 2.36 -3.20; Al -0.25 1.49 -5.60; Al 5.46 -1.79 -0.79; Al 1.17 -0.97 -5.60; Al -0.25 4.84 -3.21; Al 4.07 -2.64 -3.21; Al -1.67 -0.97 -5.58; C 4.85 2.05 2.88; Al -5.85 -1.61 -0.92; C -0.24 0.67 6.20; C -0.96 -0.58 6.20; C 1.20 0.67 6.20; Sc 2.65 1.53 -5.64; C -0.24 -1.83 6.20; C 1.92 -0.58 6.18; Sc 5.54 -0.18 -3.39; C 1.20 -1.83 6.18; C -0.96 1.92 6.20; Sc -3.14 1.52 -5.61; Sc -0.25 -3.49 -5.61; C -5.97 0.80 2.88; C -2.41 -0.58 6.21; C 1.92 1.92 6.21; Sc -6.04 -0.11 -3.39; C -2.41 1.92 6.21; C 6.29 -0.45 2.88; C -0.24 3.17 6.20; C -3.13 0.67 6.21; C -0.97 -3.08 6.21; Al 1.20 4.01 -5.65; Al 4.08 -0.98 -5.65; C 3.36 -0.58 6.18; C 1.20 3.17 6.20; Al 7.02 0.52 -0.85; Al -1.67 4.00 -5.64; Al 2.63 -3.46 -5.64; C 1.92 -3.08 6.18; C -3.13 -1.83 6.20; C -6.69 -0.45 2.88; Al -4.56 -0.98 -5.64; C 3.36 1.92 6.21; C -2.41 -3.08 6.21; C 4.08 0.67 6.20; Al -7.48 0.63 -0.79; C -0.24 -4.33 6.21; C 7.01 0.80 2.89; C -3.13 3.17 6.20; C 4.08 -1.83 6.18; C -0.97 4.42 6.20; C -4.57 0.67 6.20; C -4.57 -1.83 6.21; Al 5.53 1.52 -5.63; Al 1.19 0.68 -7.97; Al -1.68 0.68 -7.97; Al -0.25 -1.81 -7.96; C -5.29 -0.58 6.20; C 5.53 0.67 6.20; C -5.29 1.92 6.18; Sc -0.24 3.17 -7.98; Sc 2.63 -1.81 -7.98; Sc -3.13 -1.81 -7.97; C 6.25 -0.58 6.20; Al 4.08 0.69 -7.99; Al 2.64 3.18 -8.00; Al -3.13 3.17 -7.99; Al 1.19 -4.31 -7.99; C -6.73 -0.58 6.20; Al -4.57 0.69 -7.99; C -7.46 0.67 6.20; Al -0.25 1.53 9.81; Al 1.23 -1.01 9.82; Al -1.71 -1.01 9.81; Sc -0.25 -0.15 -10.30; Sc 2.64 1.50 9.95; Sc -3.13 1.50 9.95; Sc -0.24 -3.49 9.95; Al 6.97 0.68 -7.99; Al 1.18 3.99 9.81; Al 4.06 -1.01 9.82; Al 2.64 -0.18 -10.36; Al 1.17 2.36 -10.37; Al -1.66 3.99 9.81; Al 2.64 -3.46 9.82; Al -1.66 2.36 -10.37; Al 1.22 -2.64 -10.36; Al -3.13 -0.18 -10.36; Al -1.71 -2.64 -10.36; Al -4.55 -1.01 9.81; Al 5.53 1.53 9.81; Al 4.11 2.36 -10.37; Al -0.25 4.82 -10.37; Al 4.06 -2.64 -10.36; Sc 5.53 -0.16 -10.32; Sc -6.01 -0.15 -10.32"}, "run_times": ["r²SCAN+rVV10 stresses of the perfect crystal, for its lattice, in the DFT code (4 atoms): 7 s on 16 vCPUs (AMD EPYC).", "relaxations with the learned potential PET-MAD, which propose the guest's sites, 3 runs (108 to 136 atoms): 101 to 175 s each on 16 vCPUs (AMD EPYC, Intel Xeon).", "r²SCAN+rVV10 relaxation, 18 runs (108 to 136 atoms): 62 to 558 s each on 8 vCPUs (AMD EPYC, Intel Xeon).", "r²SCAN+rVV10 single point, with a search for lower electronic states, in the DFT code, 2 runs (108 atoms): 270 to 335 s each on 8 vCPUs (AMD EPYC).", "rev-vdW-DF2 stresses of the perfect crystal, for its lattice, in the DFT code (4 atoms): 7 s on 16 vCPUs (AMD EPYC).", "rev-vdW-DF2 single point, with a search for lower electronic states, in the DFT code, 2 runs (108 atoms): 171 to 263 s each on 8 vCPUs (Intel Xeon).", "RPBE+D4 stresses of the perfect crystal, for its lattice, in the DFT code (4 atoms): 8 s on 16 vCPUs (AMD EPYC).", "RPBE+D4 single point, with a search for lower electronic states, in the DFT code, 2 runs (108 atoms): 75 to 93 s each on 8 vCPUs (AMD EPYC, Intel Xeon).", "r²SCAN+rVV10 single point, with a search for lower electronic states, in the DFT code, 2 runs (136 atoms): 21 to 27 s each on one H200.", "r²SCAN+rVV10 single point, with a search for lower electronic states, in the DFT code, 5 runs (136 atoms): 220 to 747 s each on 16 vCPUs (AMD EPYC, Intel Xeon).", "rev-vdW-DF2 single point, with a search for lower electronic states, in the DFT code, 2 runs (136 atoms): 352 to 365 s each on 16 vCPUs (Intel Xeon).", "rev-vdW-DF2 single point, with a search for lower electronic states, in the DFT code, 2 runs (136 atoms): 15 to 18 s each on one H200.", "RPBE+D4 single point, with a search for lower electronic states, in the DFT code, 2 runs (136 atoms): 158 to 288 s each on 16 vCPUs (Intel Xeon).", "RPBE+D4 single point, with a search for lower electronic states, in the DFT code, 2 runs (136 atoms): 15 to 17 s each on one H200."]}